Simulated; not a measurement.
{"formula": "Ca2Pd3SnGe4", "space_group": "P-4m2", "property": "Bader charges", "method": {"name": "r²SCAN, with Bader's analysis of the density", "program": "our DFT code", "known_error": "In our tests on over 100 crystals, our DFT code's and VASP's mean charges of an element differed by 0.01 e in the median, and by about 0.3 e at most, in perchlorates, where our DFT code's match a calculation with all the electrons."}, "notes": ["Sites are numbered by element in the order of the structure's list, and are given only where an element's atoms differ by 0.05 e or more.", "A Bader charge is not an oxidation state: in a salt it's usually smaller, and in an alloy it also counts how the atoms share the space.", "Our own script averages the atoms' charges, and gives any maximum of the density on a bond between two like atoms of a non-metal or metalloid to those atoms.", "Electrons between the atoms, as in an electride, count as an atom's unless the density has a maximum there.", "The values leave out spin–orbit coupling."], "structure": {"cell": {"a": 4.202, "c": 11.183}, "sites": [["Ca", "2g", 0, 0.5, 0.2609], ["Pd", "1a", 0, 0, 0], ["Pd", "2g", 0, 0.5, 0.6281], ["Sn", "1b", 0.5, 0.5, 0], ["Ge", "1c", 0.5, 0.5, 0.5], ["Ge", "1d", 0, 0, 0.5], ["Ge", "2g", 0, 0.5, 0.8456]], "relaxed_in": "r²SCAN", "starting_structure": "a calculated one from the Alexandria database"}, "values": {"mean_charges_e": {"Ca": 1.43, "Pd": -0.79, "Sn": 0.26, "Ge": -0.19}, "charges_of_unlike_sites_e": {"Pd1": -0.61, "Pd2": -0.87, "Ge1": 0.07, "Ge2": 0.06, "Ge3": -0.45}, "mean_basin_volumes_Å3": {"Ca": 14.1, "Pd": 22.0, "Sn": 22.1, "Ge": 20.2}}, "ground_state": {"method": "r²SCAN", "program": "our DFT code", "energy_above_hull_meV_per_atom": 59, "magnetic_order": "none"}, "run_times": {"this_property": ["Our DFT code, r²SCAN single point with Bader charges (10 atoms, 432 k-points): 40 s on 4 vCPUs (AMD EPYC)."]}}